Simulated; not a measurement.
{"formula": "BaBiO3", "space_group": "C2/m", "property": "point defect", "of": {"defect": "Bi vacancy", "site": ["Bi", "2a", 0, 0, 0]}, "method": {"name": "HSE06 supercell at one k-point, with the atoms held where r²SCAN left them after a search in PBEsol, and corrected for its size", "program": "VASP 6.6.1, with our DFT code for the band gap and the permittivities, and pydefect 0.10.1 for the correction", "known_error": "This sort of defect wasn't checked systematically, but donors' levels deeper than 0.1 eV were 0.3 eV from measured ones on average, and anion vacancies' 0.5 eV."}, "notes": ["Charges from +3 to −1 were calculated, in a supercell of 60 atoms whose images lie 10.6 Å apart. There, at one mean-value k-point, away from Γ, VASP relaxed twelve defect structures with PBEsol, and then, with r²SCAN, the best at each charge that the defect held. A relaxation stops, often at its first step in the second functional, once it is predicted to gain under 4 meV more in the first or 8 meV in the second, and that gain is counted. One that runs out of steps may have up to 50 meV left. The size correction (after Kumagai and Oba) uses a static permittivity of 30 to 40 by axis. Of two sites it is on the one that is lowest at a charge of +1, by 0.10 eV in PBEsol. Its other charges were started only there, and on another site its levels may differ."], "caution": "Some of these results are doubtful; see the notes after them.", "structure": {"cell": {"a": 10.641, "b": 6.15, "c": 6.207, "beta": 125.33}, "sites": [["Ba", "4i", 0.2489, 0, 0.7425], ["Bi", "2a", 0, 0, 0], ["Bi", "2d", 0, 0.5, 0.5], ["O", "4i", 0.2606, 0, 0.1886], ["O", "8j", 0.0396, 0.2577, 0.3011]], "relaxed_in": "r²SCAN", "starting_structure": "a measured one from the Crystallography Open Database"}, "values": {"host_band_gap_eV": 0.68, "stable_charges": [0, -1], "transition_levels": [{"charges": "0/-1", "above_valence_band_eV": null, "below_conduction_band_eV": null}]}, "ground_state": {"method": "r²SCAN", "program": "our DFT code", "energy_above_hull_meV_per_atom": 0, "magnetic_order": "none"}, "notes_on_the_results": {"notes": ["VASP then ran HSE06 on two of the defect's structures and on the perfect cell, with the atoms held. Those are the states that were stable in r²SCAN or might become so, and the hybrid hasn't tested any other charge. The valence-band top is the perfect cell's highest level, moved by r²SCAN's step from its k-point to the true top, and the gap of 0.7 eV is HSE06's by our DFT code. These values leave out spin–orbit coupling, which narrows the ground state's gap by 0.07 eV.", "A carrier is widely spread in the hybrid. In so small a cell its exchange with itself and the size correction then make its level too deep, so that isn't settled. In our tests such acceptors came out 0.15 to 0.35 eV deeper than measured.", "As the Fermi level rises through the gap, the defect's charge goes from 0 to −1. (0/−1) isn't settled, and came out 0.33 eV above the valence-band top and 0.35 eV below the conduction-band bottom. No positive state was found to be stable in the gap.", "Counting from the valence-band top, the study from r²SCAN's energies, in the same gap, has (0/−1) not settled.", "At a charge of 0, with one unpaired electron, its 6 nearest O (at first 2.30 Å away) move about 0.1 Å outwards. At a charge of −1, its 6 nearest O (at first 2.30 Å away) move about 0.05 Å outwards.", "At a charge of 0 a carrier has a wide orbital, which in so small a cell gains up to 0.13 eV too much by exchange with itself, so it may be bound that much less.", "Not every starting structure settled in the search for a distortion that traps a hole at a charge of −1, so a lower state at a charge of 0 may have been missed.", "The remaining notes are on the crystal's structure and ground state.", "In r²SCAN, a gap as narrow as this crystal's is often half the real one, or less."]}, "run_times": {"this_property": ["Our DFT code, r²SCAN single point, 2 runs (10 atoms): 8 s (60 k-points) and 32 s (6×6×6 k-mesh) on 4 vCPUs (Intel Xeon).", "Our DFT code, HSE06 single point with band energies (10 atoms, 105 k-points, bands at 7 k-points): 82 s on 16 vCPUs (AMD EPYC).", "Our DFT code, r²SCAN single point with band energies (10 atoms, 5×5×5 k-mesh, bands at 4 k-points): 23 s on 4 vCPUs (Intel Xeon).", "Our DFT code, r²SCAN DFPT Γ-point phonons, permittivity and Born charges with their ground state (10 atoms, 5×5×5 k-mesh, 7×7×7 k-mesh for the density and further k-points of its own for the field's response): 50 s on 16 vCPUs (AMD EPYC).", "pydefect, finite-size charge corrections, 12 runs: 2 s each on 4 vCPUs (AMD EPYC), summing to 24 s.", "Its runs, timed or not, include those on the perfect crystal, and the semilocal search for the defect's structures."]}}